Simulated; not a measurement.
{"formula": "RhPd2PtGe2", "space_group": "Pmc2_1", "property": "plasma frequency and Fermi velocity", "method": {"name": "r²SCAN", "program": "The DFT code and BoltzTraP2 26.3.1", "known_error": "In our tests on 28 metals, its plasma frequencies missed the measured ones by 13% in the median and were mostly too high, most of all in the magnets Fe and FeSn, at 1.7 and 2.6 times the measured."}, "notes": ["BoltzTraP2 interpolated the bands from 200 irreducible k-points. The sums over the Fermi surface are at 300 K, without spin–orbit coupling. The plasma frequency is Drude's, unscreened. All electrons are taken to have one mean free path λ, which isn't calculated. Correlations that make electrons heavier are left out."], "structure": {"cell": {"a": 3.937, "b": 7.654, "c": 5.925}, "sites": [["Rh", "2a", 0, 0.0723, 0], ["Pd", "2a", 0, 0.3228, 0.3819], ["Pd", "2b", 0.5, 0.427, 0.0695], ["Pt", "2b", 0.5, 0.1834, 0.6759], ["Ge", "2a", 0, 0.36, 0.8029], ["Ge", "2b", 0.5, 0.1284, 0.2622]], "relaxed_in": "r²SCAN", "starting_structure": "a calculated one from the Alexandria database"}, "values": {"plasma_frequency_eV": 3.03, "rms_fermi_velocity_1e5_m_per_s": 4.74, "resistivity_times_mean_free_path_1e-16_ohm_m2": 26.8, "lowest_plasma_frequency_eV": 2.09, "highest_plasma_frequency_eV": 3.71, "resistivity_times_mean_free_path_along_best_axis_1e-16_ohm_m2": 18.6, "resistivity_times_mean_free_path_along_worst_axis_1e-16_ohm_m2": 49.0}, "ground_state": {"method": "r²SCAN", "program": "dft", "energy_above_hull_meV_per_atom": 20, "magnetic_order": "none"}, "notes_on_the_results": {"notes": ["The plasma frequency is 3.71 eV along a, 3.08 along c and 2.09 along b, with a root mean square of 3.03. On their own k-mesh, these sums have 0.23 states per eV and atom at the Fermi level.", "The resistivity times λ is 18.6 × 10⁻¹⁶ Ω m² along a, 26.5 along c and 49.0 along b, with a harmonic mean of 26.8."]}, "run_times": {"this_property": ["r²SCAN single point with band energies, 3 runs (12 atoms, 240 k-points): from 19 s (bands at 84 k-points) to 49 s (bands at 320 k-points) on 16 vCPUs (AMD EPYC), summing to 95 s.", "BoltzTraP2, band interpolation and Boltzmann transport, 2 runs (12 atoms, 6 bands): 7 s (84 irreducible k-points) and 7 s (200 irreducible k-points) on 4 vCPUs (AMD EPYC).", "Together these used 26 vCPU-minutes."]}}